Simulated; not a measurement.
{"material": "amorphous Si₀.₇Ta₀.₃O₂.₁₅ on Ge", "family": "amorphous insulators on silicon, germanium and other cubic channels", "design": {"channel": "Ge", "host": "Si", "guest": "Ta", "share": 0.3, "nitrogen": 0}, "what": "one periodic stack of amorphous Si₀.₇Ta₀.₃O₂.₁₅ and Ge(001), with two interfaces", "formula": "Ta12Ge88O102Si28", "method": "A stack is periodic, with two abrupt interfaces on Ge(001), and has no native oxide, interlayer, hydrogen or fixed charge. The insulator has just enough extra anions to take the electrons of the faces' cut bonds. The insulator was melted and quenched between the faces by the learned potential PET-MAD, with every mass set to 25 u, under restraints that keep the channel whole, its back bonds free of anions, the anions apart and the film unpolarised. Then r²SCAN relaxed it for up to about eight steps at one k-point, with the channel's inner planes held, and lined up the two sides by the potentials at their atoms. The insulator's edges are medians over 6 cells of the glass alone, which PET-MAD quenched and r²SCAN relaxed. They are from PBE0 with 1/ε∞ of exact exchange, in one snapshot of PET-MAD's zero-point and 300 K vibrations. The channel's edges are HSE06's at r²SCAN's lattice, with the valence edge raised as spin–orbit coupling raises r²SCAN's. The code is our DFT code, but for the channel's lattice and spin–orbit shift and the glass's ε∞, which are VASP's.", "check_against_measurements": {"summary": "This method failed its check, against internal photoemission from one group on 12 channels and photoemission from seven groups on silicon. Between channels, a change in the insulator's conduction edge over the channel's valence edge was 0.68 eV off (root mean square), where 0.5 was allowed and predicting no change gives 0.70. A change of insulator was 0.69 eV off for electrons, against 0.64, and 0.87 for holes, against 0.92. Without silica, both were about twice as far off as predicting no change. Against internal photoemission, the conduction edges of insulators other than silica lay 0.5 eV too low on silicon, on average, and 0.5 eV too high on germanium. Barriers for holes were 0.7 eV too high on average, and Al₂O₃'s and HfO₂'s on silicon 0.9 to 2.3 eV too high. Nine of the alloy channels weren't compared, SiGe among them. The channel's gap, which the barrier for electrons subtracts, is unchecked, as are the density, the permittivity and the bonds.", "properties": {}}, "caveats": ["The potential feels no long-range field, and it sets where the ions near the interface end up, and so the interface's dipole. Melting eight pairs again in r²SCAN moved their mean barriers by up to 0.7 eV, and the standard errors leave that out.", "A stack has a gap if r²SCAN gives it over 0.3 eV at its one k-point. The others are averaged in, and the mean is unsound if they are the majority.", "By our own rule, a cell is partly crystallised if its cations' strongest Bragg peak is over half a perfect crystal's. Glassy ones have 0.15 to 0.4 of it, and some lie between.", "The hybrid's gaps of these glasses can miss those of real films by about 2 eV either way. Silica's is 9.9 eV against a measured 8.9 (Afanas'ev and Stesmans, 2000)."], "this_stack": {"electron_barrier_ev": 3.607, "hole_barrier_ev": 3.81, "r2scan_gap_at_one_k_point_ev": 0.084}, "mean_of_all_stacks": {"electron_barrier_ev": 2.737, "hole_barrier_ev": 4.68, "percent_with_a_gap": 90.0}, "partly_crystallised": false, "strongest_bragg_peak_of_the_cations": 0.29, "mean_atom_of_the_channel_faces": {"bonds_to_insulator_anions": 1.938, "bonds_to_insulator_cations": 0.0, "bonds_along_the_face": 0.125, "share_with_under_four_bonds": 0.125}, "largest_force_left_ev_angstrom": 0.85, "quench_ps": 13.8, "structure_from_learned_potential": {"lattice_angstrom": [[11.361, 0.0, 0.0], [0.0, 11.361, 0.0], [0.0, 0.0, 32.051]], "sites_fractional": [["Ge", 0.0246, 0.0238, 0.4454], ["Ge", 0.2208, 0.2448, 0.4531], ["Ge", 0.9761, 0.4866, 0.4448], ["Ge", 0.285, 0.7784, 0.4448], ["Ge", 0.5047, 0.9941, 0.4457], ["Ge", 0.7155, 0.2369, 0.4283], ["Ge", 0.4258, 0.4553, 0.4506], ["Ge", 0.739, 0.7237, 0.4446], ["Ge", 0.1197, 0.3743, 0.4014], ["Ge", 0.3748, 0.1336, 0.4062], ["Ge", 0.1318, 0.8775, 0.4011], ["Ge", 0.3795, 0.6233, 0.4014], ["Ge", 0.6036, 0.4021, 0.4006], ["Ge", 0.8801, 0.1234, 0.3986], ["Ge", 0.6231, 0.8673, 0.3999], ["Ge", 0.8737, 0.6228, 0.3972], ["Ge", 0.0005, 0.2512, 0.3547], ["Ge", 0.2535, 0.0065, 0.3573], ["Ge", 0.0031, 0.753, 0.3565], ["Ge", 0.2476, 0.5024, 0.3568], ["Ge", 0.4977, 0.2535, 0.357], ["Ge", 0.7504, 0.9952, 0.3561], ["Ge", 0.499, 0.7471, 0.3547], ["Ge", 0.7472, 0.5004, 0.3544], ["Ge", 0.125, 0.125, 0.3102], ["Ge", 0.375, 0.375, 0.3102], ["Ge", 0.125, 0.625, 0.3102], ["Ge", 0.375, 0.875, 0.3102], ["Ge", 0.625, 0.125, 0.3102], ["Ge", 0.875, 0.375, 0.3102], ["Ge", 0.625, 0.625, 0.3102], ["Ge", 0.875, 0.875, 0.3102], ["Ge", 0.0, 0.0, 0.2658], ["Ge", 0.25, 0.25, 0.2658], ["Ge", 0.0, 0.5, 0.2658], ["Ge", 0.25, 0.75, 0.2658], ["Ge", 0.5, 0.0, 0.2658], ["Ge", 0.75, 0.25, 0.2658], ["Ge", 0.5, 0.5, 0.2658], ["Ge", 0.75, 0.75, 0.2658], ["Ge", 0.125, 0.375, 0.2215], ["Ge", 0.375, 0.125, 0.2215], ["Ge", 0.125, 0.875, 0.2215], ["Ge", 0.375, 0.625, 0.2215], ["Ge", 0.625, 0.375, 0.2215], ["Ge", 0.875, 0.125, 0.2215], ["Ge", 0.625, 0.875, 0.2215], ["Ge", 0.875, 0.625, 0.2215], ["Ge", 0.0, 0.25, 0.1772], ["Ge", 0.25, 0.0, 0.1772], ["Ge", 0.0, 0.75, 0.1772], ["Ge", 0.25, 0.5, 0.1772], ["Ge", 0.5, 0.25, 0.1772], ["Ge", 0.75, 0.0, 0.1772], ["Ge", 0.5, 0.75, 0.1772], ["Ge", 0.75, 0.5, 0.1772], ["Ge", 0.125, 0.125, 0.1329], ["Ge", 0.375, 0.375, 0.1329], ["Ge", 0.125, 0.625, 0.1329], ["Ge", 0.375, 0.875, 0.1329], ["Ge", 0.625, 0.125, 0.1329], ["Ge", 0.875, 0.375, 0.1329], ["Ge", 0.625, 0.625, 0.1329], ["Ge", 0.875, 0.875, 0.1329], ["Ge", 0.9992, 0.004, 0.0891], ["Ge", 0.2476, 0.2534, 0.0903], ["Ge", 0.0014, 0.4971, 0.0883], ["Ge", 0.2546, 0.7475, 0.0903], ["Ge", 0.5066, 0.9981, 0.0869], ["Ge", 0.7533, 0.2495, 0.0865], ["Ge", 0.5077, 0.4949, 0.0935], ["Ge", 0.7573, 0.7494, 0.0866], ["Ge", 0.1194, 0.3683, 0.0443], ["Ge", 0.383, 0.1372, 0.0496], ["Ge", 0.1276, 0.8736, 0.0502], ["Ge", 0.3961, 0.6278, 0.052], ["Ge", 0.6299, 0.3857, 0.0463], ["Ge", 0.8839, 0.1312, 0.0408], ["Ge", 0.638, 0.8787, 0.0399], ["Ge", 0.8793, 0.6159, 0.0405], ["Ge", 0.9607, 0.2854, 0.989], ["Ge", 0.255, 0.0045, 0.0133], ["Ge", 0.0106, 0.7549, 0.0023], ["Ge", 0.2844, 0.4837, 0.0134], ["Ge", 0.4888, 0.2771, 0.0044], ["Ge", 0.8018, 0.9738, 0.9948], ["Ge", 0.5458, 0.7096, 0.004], ["Ge", 0.7014, 0.547, 0.0011], ["O", 0.1938, 0.8265, 0.8458], ["O", 0.8786, 0.529, 0.5506], ["O", 0.7213, 0.6413, 0.7326], ["O", 0.1155, 0.1352, 0.6271], ["O", 0.581, 0.9024, 0.6705], ["O", 0.7491, 0.963, 0.5452], ["Si", 0.2521, 0.8026, 0.7231], ["Si", 0.4579, 0.3496, 0.6064], ["Si", 0.9398, 0.3459, 0.7137], ["O", 0.7095, 0.4978, 0.9494], ["O", 0.1802, 0.0525, 0.8085], ["O", 0.0591, 0.8824, 0.6447], ["O", 0.0808, 0.268, 0.8184], ["Si", 0.6121, 0.5339, 0.5063], ["O", 0.0105, 0.2858, 0.6758], ["O", 0.0885, 0.7384, 0.9547], ["O", 0.4568, 0.4818, 0.6259], ["Si", 0.4288, 0.8877, 0.9509], ["O", 0.8687, 0.5542, 0.8855], ["Si", 0.2992, 0.8047, 0.8779], ["O", 0.9818, 0.3636, 0.8945], ["O", 0.6801, 0.4238, 0.7553], ["Si", 0.0541, 0.8281, 0.8353], ["O", 0.4455, 0.2558, 0.6448], ["O", 0.4526, 0.0518, 0.8692], ["Si", 0.8287, 0.1262, 0.9141], ["O", 0.5837, 0.8947, 0.7481], ["O", 0.8324, 0.5802, 0.8067], ["O", 0.2309, 0.4427, 0.7823], ["O", 0.4035, 0.5156, 0.703], ["O", 0.8877, 0.3993, 0.4796], ["O", 0.5316, 0.6792, 0.6638], ["O", 0.6099, 0.942, 0.8262], ["O", 0.0964, 0.2921, 0.957], ["O", 0.9958, 0.9722, 0.5674], ["O", 0.7994, 0.8888, 0.7797], ["Si", 0.0953, 0.3934, 0.795], ["O", 0.8844, 0.4678, 0.6952], ["Si", 0.1184, 0.6588, 0.5133], ["O", 0.1109, 0.5251, 0.9255], ["O", 0.3988, 0.819, 0.5332], ["O", 0.6292, 0.4675, 0.8335], ["Si", 0.4751, 0.809, 0.6602], ["O", 0.0549, 0.5749, 0.4791], ["Si", 0.6354, 0.3324, 0.8482], ["O", 0.6929, 0.1137, 0.9006], ["O", 0.2387, 0.2676, 0.6804], ["O", 0.4716, 0.5356, 0.4967], ["O", 0.4212, 0.8324, 0.6158], ["O", 0.4201, 0.8229, 0.8519], ["Si", 0.7837, 0.618, 0.5727], ["O", 0.6592, 0.1001, 0.7233], ["O", 0.3717, 0.1601, 0.9376], ["O", 0.0254, 0.8349, 0.7857], ["O", 0.9493, 0.9666, 0.4872], ["O", 0.9526, 0.916, 0.7161], ["Ta", 0.8863, 0.8664, 0.5314], ["O", 0.6386, 0.4898, 0.6783], ["O", 0.6734, 0.5928, 0.4652], ["Si", 0.4699, 0.9508, 0.8349], ["Si", 0.4046, 0.9011, 0.5717], ["O", 0.9961, 0.7075, 0.8521], ["Si", 0.1049, 0.3888, 0.9151], ["O", 0.8491, 0.0117, 0.9444], ["O", 0.0322, 0.3552, 0.5418], ["O", 0.5302, 0.2785, 0.8759], ["Si", 0.9307, 0.9282, 0.7659], ["O", 0.0006, 0.9442, 0.8555], ["O", 0.2686, 0.966, 0.5831], ["Ta", 0.0376, 0.1042, 0.8345], ["Ta", 0.6741, 0.5715, 0.7872], ["O", 0.2243, 0.3289, 0.8998], ["Si", 0.5752, 0.9901, 0.7107], ["Si", 0.1291, 0.2672, 0.6486], ["Ta", 0.1161, 0.9849, 0.604], ["O", 0.6113, 0.1401, 0.4443], ["O", 0.9133, 0.4289, 0.9772], ["O", 0.49, 0.7565, 0.955], ["Si", 0.5106, 0.5392, 0.6673], ["O", 0.8069, 0.3086, 0.5527], ["O", 0.5065, 0.2842, 0.7306], ["Ta", 0.1931, 0.3945, 0.554], ["O", 0.3185, 0.8908, 0.9184], ["Si", 0.6192, 0.0205, 0.5364], ["Ta", 0.3457, 0.545, 0.7566], ["Ta", 0.784, 0.5881, 0.6812], ["Ta", 0.5319, 0.1383, 0.9117], ["Si", 0.9009, 0.3986, 0.5314], ["O", 0.0401, 0.4958, 0.8252], ["O", 0.2289, 0.7202, 0.4907], ["O", 0.6575, 0.5962, 0.5486], ["O", 0.1465, 0.3614, 0.6114], ["O", 0.2972, 0.1575, 0.7485], ["O", 0.5854, 0.3292, 0.5847], ["O", 0.3806, 0.3823, 0.988], ["O", 0.8273, 0.752, 0.5707], ["O", 0.8093, 0.781, 0.4878], ["O", 0.9137, 0.1422, 0.875], ["O", 0.2351, 0.3222, 0.5013], ["O", 0.9065, 0.7138, 0.679], ["O", 0.3698, 0.9048, 0.4519], ["O", 0.8804, 0.8401, 0.9977], ["Si", 0.2778, 0.0356, 0.7733], ["O", 0.3642, 0.9032, 0.9965], ["O", 0.6418, 0.3918, 0.5078], ["O", 0.5289, 0.9846, 0.9444], ["O", 0.0316, 0.7567, 0.5317], ["O", 0.4824, 0.5589, 0.7831], ["O", 0.6377, 0.1624, 0.5322], ["O", 0.6605, 0.2436, 0.8075], ["O", 0.026, 0.3854, 0.751], ["O", 0.5721, 0.9636, 0.4933], ["O", 0.7708, 0.5894, 0.6217], ["O", 0.2628, 0.6017, 0.978], ["O", 0.1288, 0.7562, 0.7039], ["Ta", 0.389, 0.2074, 0.6998], ["O", 0.2327, 0.9305, 0.7427], ["O", 0.1512, 0.0977, 0.8854], ["Si", 0.663, 0.8628, 0.7885], ["O", 0.4002, 0.9905, 0.7936], ["O", 0.5755, 0.2244, 0.9644], ["Si", 0.1838, 0.6403, 0.9384], ["O", 0.3501, 0.3508, 0.5732], ["O", 0.3643, 0.8089, 0.6927], ["O", 0.177, 0.5575, 0.5462], ["O", 0.64, 0.7291, 0.8035], ["O", 0.7488, 0.3334, 0.8796], ["O", 0.1669, 0.0793, 0.9767], ["Si", 0.0063, 0.8129, 0.6862], ["Si", 0.6656, 0.2955, 0.545], ["O", 0.952, 0.0602, 0.7844], ["O", 0.2676, 0.6793, 0.9003], ["O", 0.285, 0.6972, 0.7571], ["Si", 0.9359, 0.5832, 0.8413], ["O", 0.832, 0.2643, 0.73], ["O", 0.8491, 0.2401, 0.9468], ["Ta", 0.6714, 0.2614, 0.7492], ["Ta", 0.2144, 0.1745, 0.9285], ["Ta", 0.8342, 0.4209, 0.918], ["O", 0.5139, 0.9994, 0.5706], ["O", 0.4475, 0.0536, 0.7002], ["O", 0.1182, 0.1326, 0.4681]]}, "structure_after_r2scan": {"lattice_angstrom": [[11.361, 0.0, 0.0], [0.0, 11.361, 0.0], [0.0, 0.0, 32.051]], "sites_fractional": [["Ge", 0.0204, 0.0078, 0.4423], ["Ge", 0.21, 0.2315, 0.4488], ["Ge", 0.9631, 0.4774, 0.4412], ["Ge", 0.321, 0.7804, 0.4675], ["Ge", 0.508, 0.9994, 0.4381], ["Ge", 0.7106, 0.2409, 0.4256], ["Ge", 0.4012, 0.4568, 0.4501], ["Ge", 0.7314, 0.7141, 0.441], ["Ge", 0.1155, 0.3721, 0.4002], ["Ge", 0.3659, 0.1326, 0.402], ["Ge", 0.1378, 0.8619, 0.4006], ["Ge", 0.3685, 0.6386, 0.403], ["Ge", 0.5899, 0.4054, 0.3991], ["Ge", 0.8792, 0.1215, 0.3976], ["Ge", 0.6245, 0.8639, 0.3964], ["Ge", 0.8682, 0.6173, 0.3943], ["Ge", 0.9987, 0.2487, 0.3535], ["Ge", 0.2481, 0.0004, 0.3564], ["Ge", 0.0015, 0.7489, 0.3556], ["Ge", 0.247, 0.5036, 0.3572], ["Ge", 0.4957, 0.2511, 0.3555], ["Ge", 0.751, 0.9948, 0.3549], ["Ge", 0.4947, 0.7462, 0.354], ["Ge", 0.7404, 0.4945, 0.3533], ["Ge", 0.125, 0.125, 0.3102], ["Ge", 0.375, 0.375, 0.3102], ["Ge", 0.125, 0.625, 0.3102], ["Ge", 0.375, 0.875, 0.3102], ["Ge", 0.625, 0.125, 0.3102], ["Ge", 0.875, 0.375, 0.3102], ["Ge", 0.625, 0.625, 0.3102], ["Ge", 0.875, 0.875, 0.3102], ["Ge", 0.0, 0.0, 0.2658], ["Ge", 0.25, 0.25, 0.2658], ["Ge", 0.0, 0.5, 0.2658], ["Ge", 0.25, 0.75, 0.2658], ["Ge", 0.5, 0.0, 0.2658], ["Ge", 0.75, 0.25, 0.2658], ["Ge", 0.5, 0.5, 0.2658], ["Ge", 0.75, 0.75, 0.2658], ["Ge", 0.125, 0.375, 0.2215], ["Ge", 0.375, 0.125, 0.2215], ["Ge", 0.125, 0.875, 0.2215], ["Ge", 0.375, 0.625, 0.2215], ["Ge", 0.625, 0.375, 0.2215], ["Ge", 0.875, 0.125, 0.2215], ["Ge", 0.625, 0.875, 0.2215], ["Ge", 0.875, 0.625, 0.2215], ["Ge", 0.0, 0.25, 0.1772], ["Ge", 0.25, 0.0, 0.1772], ["Ge", 0.0, 0.75, 0.1772], ["Ge", 0.25, 0.5, 0.1772], ["Ge", 0.5, 0.25, 0.1772], ["Ge", 0.75, 0.0, 0.1772], ["Ge", 0.5, 0.75, 0.1772], ["Ge", 0.75, 0.5, 0.1772], ["Ge", 0.125, 0.125, 0.1329], ["Ge", 0.375, 0.375, 0.1329], ["Ge", 0.125, 0.625, 0.1329], ["Ge", 0.375, 0.875, 0.1329], ["Ge", 0.625, 0.125, 0.1329], ["Ge", 0.875, 0.375, 0.1329], ["Ge", 0.625, 0.625, 0.1329], ["Ge", 0.875, 0.875, 0.1329], ["Ge", 0.0009, 0.0004, 0.0886], ["Ge", 0.2485, 0.25, 0.0892], ["Ge", 0.9996, 0.4957, 0.0875], ["Ge", 0.2548, 0.7453, 0.09], ["Ge", 0.5049, 0.9982, 0.0859], ["Ge", 0.752, 0.2487, 0.0862], ["Ge", 0.5085, 0.4915, 0.0924], ["Ge", 0.7571, 0.7494, 0.086], ["Ge", 0.1208, 0.3677, 0.0434], ["Ge", 0.3776, 0.1314, 0.0456], ["Ge", 0.1248, 0.8669, 0.0483], ["Ge", 0.3949, 0.6252, 0.0508], ["Ge", 0.6264, 0.3786, 0.0432], ["Ge", 0.8794, 0.1243, 0.04], ["Ge", 0.6333, 0.8736, 0.0384], ["Ge", 0.8744, 0.6118, 0.0401], ["Ge", 0.9476, 0.2681, 0.9843], ["Ge", 0.2474, 0.9972, 0.0096], ["Ge", 0.0059, 0.7463, 0.0007], ["Ge", 0.2848, 0.4796, 0.0112], ["Ge", 0.4831, 0.2717, 0.0002], ["Ge", 0.7991, 0.9648, 0.9927], ["Ge", 0.5435, 0.704, 0.0019], ["Ge", 0.6994, 0.5414, 0.9992], ["O", 0.1801, 0.805, 0.8414], ["O", 0.8632, 0.5142, 0.5444], ["O", 0.7053, 0.6132, 0.7254], ["O", 0.1156, 0.0998, 0.6253], ["O", 0.5538, 0.8837, 0.6592], ["O", 0.7357, 0.9509, 0.5406], ["Si", 0.24, 0.7789, 0.7133], ["Si", 0.439, 0.3293, 0.6022], ["Si", 0.9234, 0.3135, 0.7081], ["O", 0.7064, 0.4924, 0.947], ["O", 0.1595, 0.0226, 0.8008], ["O", 0.0423, 0.849, 0.6382], ["O", 0.0661, 0.2424, 0.8118], ["Si", 0.5986, 0.5249, 0.5019], ["O", 0.9927, 0.2476, 0.6707], ["O", 0.0764, 0.723, 0.9516], ["O", 0.4373, 0.4633, 0.6196], ["Si", 0.418, 0.8723, 0.9477], ["O", 0.8513, 0.5325, 0.8781], ["Si", 0.2864, 0.786, 0.8738], ["O", 0.9718, 0.3515, 0.892], ["O", 0.665, 0.3963, 0.7485], ["Si", 0.0408, 0.805, 0.8302], ["O", 0.4311, 0.2346, 0.6399], ["O", 0.4477, 0.0307, 0.863], ["Si", 0.8168, 0.1104, 0.91], ["O", 0.5657, 0.8655, 0.7372], ["O", 0.8186, 0.5601, 0.799], ["O", 0.2132, 0.4192, 0.7748], ["O", 0.3897, 0.4852, 0.6971], ["O", 0.8677, 0.3873, 0.4731], ["O", 0.5097, 0.6567, 0.6586], ["O", 0.5935, 0.918, 0.8157], ["O", 0.0872, 0.2732, 0.9543], ["O", 0.9829, 0.962, 0.5646], ["O", 0.7814, 0.8611, 0.7698], ["Si", 0.0796, 0.3676, 0.7885], ["O", 0.8691, 0.4332, 0.6872], ["Si", 0.0997, 0.6398, 0.5128], ["O", 0.1067, 0.5063, 0.9256], ["O", 0.3802, 0.8132, 0.5174], ["O", 0.6213, 0.4431, 0.8274], ["Si", 0.4547, 0.7839, 0.6485], ["O", 0.027, 0.567, 0.4785], ["Si", 0.6268, 0.3091, 0.8439], ["O", 0.6813, 0.0957, 0.8965], ["O", 0.224, 0.2529, 0.6751], ["O", 0.4578, 0.5363, 0.4945], ["O", 0.4217, 0.7883, 0.5994], ["O", 0.4052, 0.8029, 0.846], ["Si", 0.7713, 0.6031, 0.5681], ["O", 0.6386, 0.0749, 0.7149], ["O", 0.3571, 0.142, 0.9306], ["O", 0.0103, 0.8119, 0.7804], ["O", 0.9426, 0.9516, 0.484], ["O", 0.9398, 0.8901, 0.7101], ["Ta", 0.8756, 0.8541, 0.5285], ["O", 0.6221, 0.4654, 0.6704], ["O", 0.6605, 0.5844, 0.4609], ["Si", 0.4562, 0.9295, 0.8286], ["Si", 0.3892, 0.878, 0.5622], ["O", 0.9846, 0.6821, 0.8453], ["Si", 0.0949, 0.3717, 0.9135], ["O", 0.8418, 0.9999, 0.9414], ["O", 0.0139, 0.3362, 0.5332], ["O", 0.517, 0.2577, 0.8694], ["Si", 0.9148, 0.9034, 0.7602], ["O", 0.9849, 0.9204, 0.8503], ["O", 0.2561, 0.9292, 0.5745], ["Ta", 0.0218, 0.0802, 0.8294], ["Ta", 0.6601, 0.5452, 0.781], ["O", 0.2079, 0.3082, 0.8944], ["Si", 0.5539, 0.9661, 0.7015], ["Si", 0.1137, 0.2362, 0.6448], ["Ta", 0.1049, 0.9539, 0.6], ["O", 0.6149, 0.1323, 0.4394], ["O", 0.9043, 0.4128, 0.9732], ["O", 0.482, 0.7434, 0.9528], ["Si", 0.4931, 0.5157, 0.6617], ["O", 0.7874, 0.2945, 0.5457], ["O", 0.4893, 0.2576, 0.7271], ["Ta", 0.173, 0.3714, 0.5504], ["O", 0.3104, 0.8729, 0.9137], ["Si", 0.6071, 0.0063, 0.53], ["Ta", 0.3331, 0.519, 0.7507], ["Ta", 0.771, 0.5579, 0.6756], ["Ta", 0.5193, 0.1202, 0.9071], ["Si", 0.8829, 0.3835, 0.5249], ["O", 0.0215, 0.4698, 0.8177], ["O", 0.2132, 0.6865, 0.4872], ["O", 0.6449, 0.5862, 0.544], ["O", 0.1194, 0.3244, 0.6052], ["O", 0.2771, 0.1318, 0.7418], ["O", 0.5657, 0.3127, 0.5791], ["O", 0.376, 0.3784, 0.9836], ["O", 0.8151, 0.7375, 0.5667], ["O", 0.802, 0.769, 0.4847], ["O", 0.9007, 0.1233, 0.8702], ["O", 0.2242, 0.3068, 0.4974], ["O", 0.8929, 0.684, 0.6735], ["O", 0.3627, 0.9092, 0.4403], ["O", 0.8779, 0.8322, 0.994], ["Si", 0.2604, 0.0089, 0.7669], ["O", 0.3525, 0.8928, 0.9923], ["O", 0.6207, 0.3808, 0.5027], ["O", 0.5168, 0.9705, 0.9401], ["O", 0.0242, 0.747, 0.531], ["O", 0.4691, 0.5278, 0.7771], ["O", 0.6174, 0.1487, 0.5265], ["O", 0.653, 0.22, 0.803], ["O", 0.0104, 0.3568, 0.7442], ["O", 0.566, 0.9512, 0.486], ["O", 0.7572, 0.5679, 0.616], ["O", 0.2569, 0.5974, 0.9763], ["O", 0.1133, 0.7279, 0.6985], ["Ta", 0.3721, 0.1852, 0.6954], ["O", 0.2238, 0.9052, 0.7342], ["O", 0.1388, 0.0771, 0.8784], ["Si", 0.6443, 0.8367, 0.7785], ["O", 0.3836, 0.9691, 0.7876], ["O", 0.5599, 0.2156, 0.9579], ["Si", 0.1746, 0.6262, 0.9366], ["O", 0.3298, 0.3276, 0.5694], ["O", 0.3319, 0.7934, 0.6747], ["O", 0.1548, 0.536, 0.5451], ["O", 0.6205, 0.7034, 0.7941], ["O", 0.736, 0.3138, 0.8769], ["O", 0.1555, 0.0586, 0.9709], ["Si", 0.9907, 0.7839, 0.6814], ["Si", 0.6456, 0.2823, 0.5395], ["O", 0.9326, 0.035, 0.7792], ["O", 0.2543, 0.662, 0.8968], ["O", 0.2876, 0.6763, 0.7453], ["Si", 0.9209, 0.5597, 0.8345], ["O", 0.8153, 0.2332, 0.7243], ["O", 0.838, 0.2253, 0.9421], ["Ta", 0.6562, 0.2336, 0.7446], ["Ta", 0.1996, 0.1531, 0.9224], ["Ta", 0.8219, 0.4062, 0.9145], ["O", 0.4942, 0.9764, 0.5609], ["O", 0.4259, 0.0304, 0.6923], ["O", 0.1166, 0.1145, 0.4645]]}, "definitions": "The barrier for holes is the channel's valence edge less the insulator's, and that for electrons is the insulator's conduction edge less the channel's. By our own rule, the glass's valence edge passes over one filled level for every 20 anions, which in oxides usually puts it 0.2 to 0.7 eV under the highest, and with nitrogen can put it further. Its conduction edge passes over up to as many empty levels that are spread over fewer than ten atoms.", "run_times": ["r²SCAN and HSE06 on the channel's crystal in our DFT code (8 atoms): 44 s on 16 vCPUs (Intel Xeon).", "melt, quench and vibrations of the glass with PET-MAD, 6 runs (107 atoms): 2,480 to 3,565 s each on 4 vCPUs (AMD EPYC).", "r²SCAN relaxation of the glass in our DFT code, 6 runs (107 atoms): 156 to 542 s each on 16 vCPUs (Intel Xeon).", "levels of the glass in our DFT code, once with HSE06 and twice with dielectric-dependent PBE0, 6 runs (107 atoms): 221 to 719 s each on 16 vCPUs (AMD EPYC, Intel Xeon).", "melt and quench of the insulator on the channel with PET-MAD, 10 runs (230 atoms): 543 to 1,361 s each on 16 vCPUs (AMD EPYC, Intel Xeon).", "r²SCAN relaxation of the stack in our DFT code, 10 runs (230 atoms): 227 to 600 s each on 16 vCPUs (AMD EPYC, Intel Xeon)."]}